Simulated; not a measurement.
{"formula": "NiPdO3", "space_group": "R-3", "property": "band gap", "method": {"name": "HSE06, without phonons or spin–orbit coupling", "program": "dft", "known_error": "In our tests on 44 magnetic insulators of 3d metals, HSE06 missed the measured gap, mostly an edge of absorption, by 0.7 eV on average, and was usually too wide."}, "notes": ["HSE06's band edges were sought on its k-mesh, at points where the ground state's bands lie at or near their edges, and where its own levels pointed to a narrower gap. So a place that symmetry doesn't fix is usually taken from those bands, and is only rough.", "Excitations within a partly filled d shell can absorb light far below this gap.", "Coordinates of k are in the reciprocal axes of the conventional cell.", "The remaining notes are on the crystal's structure and ground state.", "r²SCAN+U can choose the wrong magnetic order, or give one to a crystal that really has none."], "values": {"band_gap_eV": 2.8, "gap_type": "indirect", "valence_top_at": "zone-boundary point k = (0.5, 0, 0.5)", "conduction_bottom_at": "near k = (0.2, 0.38, 0.94)", "least_direct_gap_eV": 2.92, "least_direct_gap_at": "near k = (0.33, 0.24, 0.95)", "sizes_of_the_largest_moments_within_atomic_spheres_μB": {"Ni": 1.68}}, "structure": {"cell": {"a": 5.096, "c": 13.755}, "sites": [["Ni", "6c", 0, 0, 0.1434], ["Pd", "6c", 0, 0, 0.3429], ["O", "18f", 0.0071, 0.3076, 0.2507]], "relaxed_in": "r²SCAN+U (U = 2.4 eV on Ni)", "starting_structure": "a guess, made by putting other elements into another crystal's structure, and relaxing or resizing it with learned potentials"}, "ground_state": {"method": "r²SCAN+U", "program": "dft", "energy_above_hull_meV_per_atom": 0, "band_gap_eV": 1.71, "magnetic_order": "antiferromagnetic"}, "run_times": {"this_property": ["HSE06 single point with band energies (10 atoms, 4×4×4 k-mesh, bands at 5 k-points, spin-polarised): 36 s on 16 vCPUs (AMD EPYC)."]}}